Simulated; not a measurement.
{"formula": "Ac2WMoN6", "space_group": "P4mm", "property": "relaxed structure and formation energy", "method": {"name": "r²SCAN", "program": "our DFT code", "known_error": "On compounds other than oxides and halides in our tests, it missed measured formation enthalpies by 0.06 eV per atom and volumes by 1.6% on average."}, "notes": ["The values with spin–orbit coupling rest on a further run, with no atom moved. All the others leave it out. In our tests on six compounds, our DFT code and VASP differed by 0.01 eV per atom on average in the coupling's effect on the formation energy.", "The hull is built from a list of measured and predicted phases of these elements, in the same method. Most of those were relaxed by a learned potential and then loosely by DFT, which in a few left the potential's cell as it was.", "In our tests the cohesive energies of 22 transition metals missed by 0.4 eV per atom on average, and a compound carries its elements' errors in proportion.", "A label such as N1 counts that element's sites, in the structure's order.", "The formation energy is relative to fcc Ac, bcc W, bcc Mo and N₂ molecules.", "Our list of phases has no other structure of this formula, so none was compared.", "Actinium has no stable isotope, so this crystal is radioactive."], "caution": "Some of these results are doubtful; see the notes after them.", "structure": {"cell": {"a": 5.632, "c": 4.32}, "sites": [["Ac", "2c", 0.5, 0, 0], ["W", "1a", 0, 0, 0.4939], ["Mo", "1b", 0.5, 0.5, 0.4979], ["N", "1a", 0, 0, 0.9126], ["N", "1b", 0.5, 0.5, 0.9081], ["N", "4d", 0.2496, 0.2496, 0.4171]], "relaxed_in": "r²SCAN", "before_relaxation": {"source": "a calculated one from the Alexandria database", "space_group": "P4mm", "cell": {"a": 5.663, "c": 4.342}, "sites": [["Ac", "2c", 0.5, 0, 0], ["W", "1a", 0, 0, 0.4897], ["Mo", "1b", 0.5, 0.5, 0.4939], ["N", "1a", 0, 0, 0.9122], ["N", "1b", 0.5, 0.5, 0.9082], ["N", "4d", 0.2495, 0.2495, 0.4124]]}}, "values": {"formation_energy_eV_per_atom": -1.122, "energy_above_hull_meV_per_atom": 22, "cohesive_energy_eV_per_atom": 6.06, "band_gap_eV": 0.0, "states_at_fermi_level_per_eV_per_atom": 0.11, "unenhanced_sommerfeld_coefficient_mJ_per_K2_per_mol_of_atoms": 0.25, "density_g_per_cm3": 9.91, "volume_Å3_per_atom": 13.7, "magnetic_order": "none", "formation_energy_with_spin_orbit_eV_per_atom": -1.112, "band_gap_with_spin_orbit_eV": 0.0, "states_at_fermi_level_with_spin_orbit_per_eV_per_atom": 0.11, "dimensions_of_bonding": 3, "is_polar": true, "nearest_neighbours_Å": {"Mo–N": 1.77, "W–N": 1.81, "Ac–N": 2.69}, "neighbours": {"Ac": "12 N (4 at 2.69, 4 at 2.84 and 4 at 3.21 Å), 4 W (2 at 3.53 and 2 at 3.57 Å), 4 Mo (2 at 3.54 and 2 at 3.55 Å) and 4 Ac at 3.98 Å [AcN₁₂ cuboctahedron]", "W": "6 N (1 at 1.81, 4 at 2.02 and 1 at 2.51 Å) and 8 Ac (4 at 3.53 and 4 at 3.57 Å) [WN₆ octahedron, uneven bonds, angles 81 to 99°]", "Mo": "6 N (1 at 1.77, 4 at 2.02 and 1 at 2.55 Å) and 8 Ac (4 at 3.54 and 4 at 3.55 Å) [MoN₆ octahedron, uneven bonds, angles 80 to 100°]", "N1": "2 W at 1.81 and 2.51 Å (180° apart) and 4 Ac at 2.84 Å", "N2": "2 Mo at 1.77 and 2.55 Å (180° apart) and 4 Ac at 2.84 Å", "N3": "1 W at 2.02 Å, 1 Mo at 2.02 Å (W–N–Mo 161°) and 4 Ac (2 at 2.69 and 2 at 3.21 Å)"}, "shortest_distances_of_other_pairs_Å": {"W–Mo": 3.98}, "lowest_mixture_of_other_formulas": [{"formula": "AcWN3", "space_group": "R3c", "share_of_atoms": 0.5, "formation_energy_eV_per_atom": -1.201, "structure_is_by_analogy": true}, {"formula": "Ac4Mo4N11", "space_group": "C2", "share_of_atoms": 0.475, "formation_energy_eV_per_atom": -1.145, "structure_is_from": "our own calculations"}, {"formula": "N2", "space_group": "Pa-3", "share_of_atoms": 0.025, "formation_energy_eV_per_atom": -0.016, "structure_is_from": "the Materials Project"}], "energy_above_that_mixture_meV_per_atom": 22}, "notes_on_the_results": {"notes": ["DFT reaches this structure both by itself and after a learned potential has taken the relaxation's first steps. No distortion of lower symmetry was looked for, except any that an order of spins or orbitals brings, so the crystal may be unstable against one.", "The states at the Fermi level are averaged over about 0.1 eV. Its bands overlap so little that this average may be what gives it most of them, so they and the Sommerfeld coefficient are only rough.", "Through its 12 N, Ac shares faces with 6 Ac, 4 W and 4 Mo, and corners with 12 Ac. Through its 6 N, W shares faces with 8 Ac, and corners with 2 W (W–N–W 180°) and 4 Mo. Through its 6 N, Mo shares faces with 8 Ac, and corners with 4 W and 2 Mo (Mo–N–Mo 180°).", "No lower state came from starting with parallel spins.", "Any gap is under 0.05 eV, as the valence and conduction bands touch or nearly do.", "With spin–orbit coupling it has no gap, as the valence and conduction bands touch. Without it there is none, as they touch.", "Its bands, in r²SCAN, touch or overlap only slightly, and that functional can close a real gap."]}, "run_times": {"relaxation_and_ground_state": ["The learned potential PET-MAD, first guess at the structure, which DFT may not use (10 atoms): 10 s on 4 vCPUs (AMD EPYC).", "Our DFT code, r²SCAN single point, 8 runs (10 atoms): from 11 s (250 k-points, light settings) to 44 s (72 k-points, spin-polarised) on 4 vCPUs, summing to 3.8 min.", "Our DFT code, r²SCAN relaxation, 3 runs (10 atoms): from 30 s (175 k-points, 5 steps) to 72 s (128 k-points, 11 steps) on 4 vCPUs (AMD EPYC), summing to 2.2 min.", "Our DFT code, r²SCAN single point with band energies, 2 runs (10 atoms, 300 k-points): 15 s (bands at 157 k-points) and 45 s (bands at 495 k-points) on 16 vCPUs (Intel Xeon).", "Our DFT code, r²SCAN single point with band energies, 2 runs (10 atoms, 300 k-points): 56 s (bands at 66 k-points) and 56 s (bands at 61 k-points) on 4 vCPUs (Intel Xeon).", "Our DFT code, r²SCAN single point with density of states (10 atoms, 175 k-points, 1,400-point k-mesh for the density of states): 55 s on 4 vCPUs (Intel Xeon).", "Our DFT code, r²SCAN+SOC single point with density of states (10 atoms, 175 k-points, 1,400-point k-mesh for the density of states): 1.7 min on 16 vCPUs (Intel Xeon).", "Our DFT code, r²SCAN+SOC single point with band energies (10 atoms, 175 k-points, bands at 14 k-points): 15 s on 16 vCPUs (AMD EPYC).", "Together these used 83 vCPU-minutes."]}}